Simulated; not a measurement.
{"formula": "La2Cu4Ga3Al", "space_group": "P-4m2", "property": "optical response and colour of a metal", "method": {"name": "r²SCAN", "program": "dft", "known_error": "In our tests on 21 metals, its reflectance near 633 nm missed the measured one by 4 percentage points in the median, but by 19 to 28 in copper, TiN and AuAl₂, and in an earlier test by 38 in VN."}, "notes": ["The spectrum is that of independent particles, without local fields or spin–orbit coupling. The free electrons' damping isn't calculated, but taken as 0.1 eV. The transitions between bands are smeared by 0.1 eV, and their lifetimes, which would smooth peaks and dips, are left out.", "A reflectance is a flat surface's at normal incidence, and the colour is that of its mirror reflection in daylight. They and ε are means over polarisations. The film is free-standing and has that mean ε, and the sunlight is AM1.5G. The sphere is far smaller than the wavelength, and a value for a range is a mean over photon energy.", "r²SCAN puts the filled d bands of Cu too high, so any transitions from them begin too low, in a true metal by some tenths of an eV. r²SCAN misplaces the f levels of La, so the transitions from or to them are unreliable.", "The lowest plasmon is taken as the first energy at which ε₁ rises through zero with an ε₂ under 2, or under 5 if that zero is sharp. The strongest peak of energy loss can lie far higher. Over 8 eV ε₁ often grazes zero, so the plasmon can be many eV wide, and another zero could have counted. Its energy hasn't been tested against measurement."], "structure": {"cell": {"a": 4.262, "c": 10.122}, "sites": [["La", "2g", 0, 0.5, 0.2432], ["Cu", "1a", 0, 0, 0], ["Cu", "1b", 0.5, 0.5, 0], ["Cu", "2g", 0, 0.5, 0.6306], ["Ga", "1c", 0.5, 0.5, 0.5], ["Ga", "2g", 0, 0.5, 0.8749], ["Al", "1d", 0, 0, 0.5]], "relaxed_in": "r²SCAN", "starting_structure": "a calculated one from the Alexandria database"}, "values": {"unscreened_plasma_energy_of_free_electrons_eV": 4.79, "least_unscreened_plasma_energy_over_polarisations_eV": 4.15, "polarisation_of_plasmon_and_onset": "across c", "lowest_plasmon_eV": 13.32, "interband_onset_eV": null, "reflectance_percent": {"450 nm": 47, "550 nm": 52, "633 nm": 51, "650 nm": 53}, "permittivity_at_633_nm": {"ε1": -1.9, "ε2": 12}, "interband_ε2": {"0.5 eV": 69, "0.75 eV": 41, "1 eV": 29, "1.25 eV": 23, "1.5 eV": 18, "2 eV": 13, "3 eV": 9.5, "5 eV": 8.4}, "plasmonic_quality_−ε1/ε2_at_633_nm": 0.16, "colour_CIELAB": {"L*": 77, "a*": -1, "b*": 3, "C*": 3}, "sunlight_absorbed_by_an_opaque_piece_percent": 38, "daylight_through_a_10_nm_film_percent": 32, "width_of_hyperbolic_range_eV": 0.0, "absorption_of_a_small_sphere_in_water_um2_per_um3": {"400 to 700 nm": 22, "700 to 1350 nm": 5.7}, "mean_interband_ε2_from_800_to_2500_nm": 33}, "ground_state": {"method": "r²SCAN", "program": "dft", "energy_above_hull_meV_per_atom": 35, "magnetic_order": "none"}, "notes_on_the_results": {"notes": ["The free electrons' plasma energy is 4.79 eV (5.1 across c and 4.2 along c). The plasmon is given for light polarised across c, where the crystal conducts best. That polarisation's ε₁ first rises through zero at 1.97 eV, but with an ε₂ of 15 that is too damped to count as a plasmon. The lowest zero that is sharp, or has little loss, is the plasmon at 13.32 eV.", "Up to 8 eV, the mean ε₂ of the transitions between bands has local peaks of 15 at 2.2 eV and 10 at 4.1 eV. For light polarised across c, the ε₂ of the transitions between bands is already over 1 at 0.3 eV, the lowest energy that is looked at, so no onset is given. A clear window, in which it stays under 1 just above the plasmon, is looked for only where the plasmon lies under 5 eV.", "At 633 nm, depending on the polarisation, it reflects 48% across c and 57% along c, a contrast of 9 points.", "Between 0.5 and 5 eV, a small sphere of it in water absorbs with its most prominent peak at 3.20 eV, where its cross-section for each volume is 41 μm² per μm³ and ε is −1.8 + 6.8i for the polarisation that absorbs most. By 5 eV that cross-section has risen further, to 59. The sphere's plasmon needs ε₁ near −3.5 and a small ε₂.", "From 2.26 eV to 2.96 eV, ε₁ is negative for one polarisation and positive for another, and that is the widest of several such stretches. But to count as hyperbolic it has to be larger in size than ε₂ in both, and no such range is 0.05 eV wide. Within that stretch it comes nearest at 2.61 eV, where ε is −3.9 + 11i across c and 2.7 + 9.9i along c."]}, "run_times": {"this_property": ["r²SCAN single point with independent-particle optics (10 atoms, 294 k-points, 147-point k-mesh for the optics, 151 bands, k·p interpolation between the k-points): 95 s on 4 vCPUs (AMD EPYC)."]}}